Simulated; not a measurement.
{"formula": "Sc3Mg3Pt2Au", "space_group": "P-62m", "property": "plasma frequency and Fermi velocity", "method": {"name": "r²SCAN", "program": "The DFT code and BoltzTraP2 26.3.1", "known_error": "In our tests on 28 metals, its plasma frequencies missed the measured ones by 13% in the median and were mostly too high, most of all in the magnets Fe and FeSn, at 1.7 and 2.6 times the measured."}, "notes": ["BoltzTraP2 interpolated the bands from 629 irreducible k-points. The sums over the Fermi surface are at 300 K, without spin–orbit coupling. The plasma frequency is Drude's, unscreened. All electrons are taken to have one mean free path λ, which isn't calculated. Correlations that make electrons heavier are left out."], "values": {"plasma_frequency_eV": 3.48, "rms_fermi_velocity_1e5_m_per_s": 3.17, "resistivity_times_mean_free_path_1e-16_ohm_m2": 15.5, "lowest_plasma_frequency_eV": 2.63, "highest_plasma_frequency_eV": 4.74, "resistivity_times_mean_free_path_along_best_axis_1e-16_ohm_m2": 8.32, "resistivity_times_mean_free_path_along_worst_axis_1e-16_ohm_m2": 27.2}, "structure": {"cell": {"a": 7.169, "c": 3.891}, "sites": [["Sc", "3f", 0.4143, 0, 0], ["Mg", "3g", 0.7432, 0, 0.5], ["Pt", "2d", "1/3", "2/3", 0.5], ["Au", "1a", 0, 0, 0]], "relaxed_in": "r²SCAN", "starting_structure": "a calculated one from the Open Quantum Materials Database"}, "ground_state": {"method": "r²SCAN", "program": "dft", "energy_above_hull_meV_per_atom": 28, "magnetic_order": "none"}, "notes_on_the_results": {"notes": ["The plasma frequency is 2.63 eV in the ab plane and 4.74 along c, with a root mean square of 3.48. On their own k-mesh, these sums have 0.88 states per eV and atom at the Fermi level.", "The resistivity times λ is 27.2 × 10⁻¹⁶ Ω m² in the ab plane and 8.32 along c, with a harmonic mean of 15.5."]}, "run_times": {"this_property": ["r²SCAN single point with band energies, 2 runs (9 atoms, 360 k-points): 24 s (bands at 56 k-points) and 30 s (bands at 108 k-points) on 4 vCPUs (AMD EPYC).", "r²SCAN single point with band energies, 5 runs (9 atoms, 360 k-points): from 6 s (bands at 273 k-points) to 23 s (bands at 629 k-points) on 16 vCPUs (AMD EPYC), summing to 73 s.", "BoltzTraP2, band interpolation and Boltzmann transport, 4 runs (9 atoms, 7 bands): from 3 s (56 irreducible k-points) to 8 s (629 irreducible k-points) on 4 vCPUs (AMD EPYC), summing to 21 s.", "Together these used 24 vCPU-minutes."]}}